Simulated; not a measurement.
{"formula": "LiLa3B2O8", "space_group": "P-3m1", "property": "effective masses", "method": {"name": "r²SCAN without spin–orbit coupling or phonons, as the bare bands' conductivity masses, averaged over each edge's carriers at 300 K", "program": "The DFT code and BoltzTraP2 26.3.1", "known_error": "In our tests against HSE06 with spin–orbit coupling, r²SCAN's mean masses were 8% off for the electrons of 12 semiconductors and 13% off for the holes of nine, which were mostly too light."}, "notes": ["A carrier's mass is the harmonic mean over directions.", "The distance to the next band is the least at one k-point, among the states within 0.1 eV of the edge.", "The remaining notes are on the crystal's structure and ground state.", "The gap in r²SCAN is typically 20 to 30% too narrow, by our tests."], "structure": {"cell": {"a": 5.194, "c": 6.61}, "sites": [["Li", "1a", 0, 0, 0], ["La", "1b", 0, 0, 0.5], ["La", "2d", "1/3", "2/3", 0.1574], ["B", "2d", "1/3", "2/3", 0.7172], ["O", "2d", "1/3", "2/3", 0.4984], ["O", "6i", 0.1794, 0.8206, 0.8027]], "relaxed_in": "r²SCAN", "starting_structure": "a calculated one from the Alexandria database"}, "values": {"electron_mass_mₑ": 2.0, "electron_masses_by_direction_mₑ": {"in the ab plane": 1.6, "along c": 4.0}, "electron_density_of_states_mass_mₑ": 3.4, "effective_density_of_conduction_states_at_300_K_per_cm3": 1.6e+20, "conduction_bottom_at": "Γ", "distance_to_the_next_conduction_band_eV": 0.0, "hole_mass_mₑ": 2.9, "hole_masses_by_direction_mₑ": {"in the ab plane": 4.4, "along c": 1.7}, "hole_density_of_states_mass_mₑ": 5.1, "effective_density_of_valence_states_at_300_K_per_cm3": 2.9e+20, "valence_top_at": "K", "distance_to_the_next_valence_band_eV": 0.0}, "ground_state": {"method": "r²SCAN", "program": "dft", "energy_above_hull_meV_per_atom": 12, "magnetic_order": "none"}, "notes_on_the_results": {"notes": ["Two bands meet at the conduction bottom, to within 5 meV."]}, "run_times": {"this_property": ["r²SCAN single point with band energies, 2 runs (14 atoms, 72 k-points): 14 s (bands at 55 k-points) and 22 s (bands at 77 k-points) on 4 vCPUs (Intel Xeon).", "r²SCAN single point with band energies, 3 runs (14 atoms, 72 k-points): from 5 s to 17 s (both of those: bands at 320 k-points) on 16 vCPUs, summing to 30 s.", "BoltzTraP2, band interpolation and Boltzmann transport (14 atoms, 14 bands, 361 irreducible k-points): 12 s on 4 vCPUs (AMD EPYC).", "Together these used 11 vCPU-minutes."]}}